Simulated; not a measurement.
{"series": "Ir(acac)(CO)2* → Ir(CH3C(O)CC(CH3)O)(CO)2* + H* (acac is acetylacetonate, C5H7O2), on the clean faces of conductors", "what_changes": "the face", "about": "These values are gathered from the members' own records, and the series may have further members that aren't given here. A pair of members is compared in the methods that have both. The methods disagree on it if two put it in opposite orders, each by more than any stated margin, and it's otherwise too close to tell if one is within that margin. Signs are counted likewise. A percentage is null where the mean size is within the margin. Agreement between methods doesn't show that they're right.", "quantities": [{"quantity": "the reaction's energy, in eV", "methods_and_checks": ["Plane-wave PAW DFT. rev-vdW-DF2 made the structures and vibrations, from starts that learned potentials proposed, and r²SCAN+rVV10, optB88-vdW and RPBE are single points on those structures. optB88-vdW is close kin to rev-vdW-DF2, so their agreement shows little, and RPBE has no dispersion, so it binds large fragments too weakly. A star marks what is adsorbed. Each fragment is alone in its cell on a clean face, where a film that grows is crowded and rough. Energies are electronic, with no zero-point energy unless they say so. Against 9 binding energies of H, O and small molecules on Ru, Rh and Ir, derived from measurements, the mean absolute error was 0.33 eV (29% of the mean size) in rev-vdW-DF2, 0.49 (43%) in r²SCAN+rVV10, 0.33 (29%) in optB88-vdW and 0.29 (25%) in RPBE. In rev-vdW-DF2, all of them were too strong. RPBE's error is mostly that of NH₃ and two alkanes, which it binds too weakly or not at all. In rev-vdW-DF2, 7 differences between them of over 0.2 eV (0.61 on average) were 25% off, and 100% had the right sign. So rev-vdW-DF2 missed our pass mark (0.2 eV and 25%, with differences under 50% off and 85% right in sign). Trends between faces are barely tested. No measured case had a halogen, a precursor or a large ligand, or was on Mo or a compound. In all 26 whole reactions that were checked against tabulated enthalpies (of metal halides, carbonyls and RuO₄), all four methods put the way from the gaseous precursor to the film too far uphill, by a mean 1.6 to 1.9 eV a molecule (47% to 57% of the mean size). Their spread doesn't show this error, and how it's shared among the steps is unknown."], "members": [{"member": "Ir(111)", "rev-vdW-DF2": -0.22, "r²SCAN+rVV10": -0.32, "optB88-vdW": -0.03, "RPBE": 0.31}, {"member": "Ir(211)", "rev-vdW-DF2": -0.46, "r²SCAN+rVV10": -0.48, "optB88-vdW": -0.38, "RPBE": -0.58}], "agreement": {"margin": 0.05, "all methods but RPBE": {"on_each_member's_sign": {"agree": 1, "disagree": 0, "too_close_to_tell": 1}, "on_each_pair's_order": {"agree": 1, "disagree": 0}}, "all methods": {"on_each_member's_sign": {"agree": 1, "disagree": 1}, "on_each_pair's_order": {"agree": 1, "disagree": 0}}, "r²SCAN+rVV10 against rev-vdW-DF2": {"on_each_member's_sign": {"agree": 2, "disagree": 0}, "on_each_pair's_order": {"agree": 1, "disagree": 0}, "mean_difference": -0.06, "mean_absolute_difference_as_percent_of_the_mean_size": 17.6, "mean_absolute_difference_in_changes_between_members_as_percent_of_their_mean_size": 33.3}, "optB88-vdW against rev-vdW-DF2": {"on_each_member's_sign": {"agree": 1, "disagree": 0, "too_close_to_tell": 1}, "on_each_pair's_order": {"agree": 1, "disagree": 0}, "mean_difference": 0.135, "mean_absolute_difference_as_percent_of_the_mean_size": 39.7, "mean_absolute_difference_in_changes_between_members_as_percent_of_their_mean_size": 45.8}, "RPBE against rev-vdW-DF2": {"on_each_member's_sign": {"agree": 1, "disagree": 1}, "on_each_pair's_order": {"agree": 1, "disagree": 0}, "mean_difference": 0.205, "mean_absolute_difference_as_percent_of_the_mean_size": 95.6, "mean_absolute_difference_in_changes_between_members_as_percent_of_their_mean_size": 270.8}}}, {"quantity": "the barrier, as the rise from the reactants to the highest of them, the top and the products, in eV", "methods_and_checks": ["Plane-wave PAW DFT. rev-vdW-DF2 made the structures and vibrations, from starts that learned potentials proposed, and r²SCAN+rVV10, optB88-vdW and RPBE are single points on those structures. optB88-vdW is close kin to rev-vdW-DF2, so their agreement shows little, and RPBE has no dispersion, so it binds large fragments too weakly. A star marks what is adsorbed. Each fragment is alone in its cell on a clean face, where a film that grows is crowded and rough. Energies are electronic, with no zero-point energy unless they say so. Against 15 barriers of small molecules on Ru, Rh, Ir and NiAl, derived from measurements (three are those of functionals that match molecular beams, one of them RPBE), the mean absolute error was 0.41 eV (46% of the mean size) in rev-vdW-DF2, 0.50 (55%) in r²SCAN+rVV10, 0.35 (39%) in optB88-vdW and 0.16 (18%) in RPBE. On average rev-vdW-DF2 put the 7 from the gas 0.56 eV (77%) too low, the 5 splittings on the surface 0.29 eV (31%) too low and the 3 recombinations 0.28 eV (22%) too high. In rev-vdW-DF2, 29 differences between them of over 0.2 eV (0.87 on average) were 58% off, and 86% had the right sign. So rev-vdW-DF2 missed our pass mark (0.2 eV and 25%, with differences under 50% off and 85% right in sign). RPBE met it. Trends between faces are barely tested. No measured case had a halogen, a precursor or a large ligand, or was on Mo or a silicide. In all 26 whole reactions that were checked against tabulated enthalpies (of metal halides, carbonyls and RuO₄), all four methods put the way from the gaseous precursor to the film too far uphill, by a mean 1.6 to 1.9 eV a molecule (47% to 57% of the mean size). Their spread doesn't show this error, and how it's shared among the steps is unknown."], "members": [{"member": "Ir(111)", "rev-vdW-DF2": 1.02, "r²SCAN+rVV10": 0.99, "optB88-vdW": 1.22, "RPBE": 1.53}, {"member": "Ir(211)", "rev-vdW-DF2": 1.04, "r²SCAN+rVV10": 1.1, "optB88-vdW": 1.12, "RPBE": 0.93}], "agreement": {"margin": 0.05, "all methods but RPBE": {"on_each_member's_sign": {"agree": 2, "disagree": 0}, "on_each_pair's_order": {"agree": 0, "disagree": 1}}, "all methods": {"on_each_member's_sign": {"agree": 2, "disagree": 0}, "on_each_pair's_order": {"agree": 0, "disagree": 1}}, "r²SCAN+rVV10 against rev-vdW-DF2": {"on_each_member's_sign": {"agree": 2, "disagree": 0}, "on_each_pair's_order": {"agree": 0, "disagree": 0, "too_close_to_tell": 1}, "mean_difference": 0.015, "mean_absolute_difference_as_percent_of_the_mean_size": 4.4, "mean_absolute_difference_in_changes_between_members_as_percent_of_their_mean_size": null}, "optB88-vdW against rev-vdW-DF2": {"on_each_member's_sign": {"agree": 2, "disagree": 0}, "on_each_pair's_order": {"agree": 0, "disagree": 0, "too_close_to_tell": 1}, "mean_difference": 0.14, "mean_absolute_difference_as_percent_of_the_mean_size": 13.6, "mean_absolute_difference_in_changes_between_members_as_percent_of_their_mean_size": null}, "RPBE against rev-vdW-DF2": {"on_each_member's_sign": {"agree": 2, "disagree": 0}, "on_each_pair's_order": {"agree": 0, "disagree": 0, "too_close_to_tell": 1}, "mean_difference": 0.2, "mean_absolute_difference_as_percent_of_the_mean_size": 30.1, "mean_absolute_difference_in_changes_between_members_as_percent_of_their_mean_size": null}}}]}